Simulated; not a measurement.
{"formula": "Zr2Cu2SnSiAs2", "space_group": "P-4m2", "property": "optical response and colour of a metal", "method": {"name": "r²SCAN", "program": "dft", "known_error": "In our tests on 21 metals, its reflectance near 633 nm missed the measured one by 4 percentage points in the median, but by 19 to 28 in copper, TiN and AuAl₂, and in an earlier test by 38 in VN."}, "notes": ["The spectrum is that of independent particles, without local fields or spin–orbit coupling. The free electrons' damping isn't calculated, but taken as 0.1 eV. The transitions between bands are smeared by 0.1 eV, and their lifetimes, which would smooth peaks and dips, are left out.", "A reflectance is a flat surface's at normal incidence, and the colour is that of its mirror reflection in daylight. They and ε are means over polarisations. The film is free-standing and has that mean ε, and the sunlight is AM1.5G. The sphere is far smaller than the wavelength, and a value for a range is a mean over photon energy.", "r²SCAN puts the filled d bands of Cu too high, so any transitions from them begin too low, in a true metal by some tenths of an eV.", "The lowest plasmon is taken as the first energy at which ε₁ rises through zero with an ε₂ under 2, or under 5 if that zero is sharp. The strongest peak of energy loss can lie far higher. Over 8 eV ε₁ often grazes zero, so the plasmon can be many eV wide, and another zero could have counted. Its energy hasn't been tested against measurement.", "The remaining notes are on the crystal's structure and ground state.", "r²SCAN puts grey tin, the reference for Sn, about 0.1 eV per atom too far below white tin, the metal (against the real difference in Mehl et al., arXiv:2010.07168). So a metal's formation energy can be about 0.1 eV too high for each Sn atom, as our fit to measured intermetallics also finds, with a wide scatter. That changes its energy above the hull only where elemental Sn is a competing phase."], "structure": {"cell": {"a": 3.773, "c": 9.708}, "sites": [["Zr", "2g", 0, 0.5, 0.2657], ["Cu", "1a", 0, 0, 0], ["Cu", "1b", 0.5, 0.5, 0], ["Sn", "1c", 0.5, 0.5, 0.5], ["Si", "1d", 0, 0, 0.5], ["As", "2g", 0, 0.5, 0.8294]], "relaxed_in": "r²SCAN", "starting_structure": "a calculated one from the Open Quantum Materials Database"}, "values": {"unscreened_plasma_energy_of_free_electrons_eV": 2.8, "least_unscreened_plasma_energy_over_polarisations_eV": 1.84, "polarisation_of_plasmon_and_onset": "across c", "lowest_plasmon_eV": 17.47, "interband_onset_eV": null, "reflectance_percent": {"450 nm": 47, "550 nm": 50, "633 nm": 51, "650 nm": 51}, "permittivity_at_633_nm": {"ε1": 7.4, "ε2": 21}, "interband_ε2": {"0.5 eV": 48, "0.75 eV": 38, "1 eV": 25, "1.25 eV": 21, "1.5 eV": 22, "2 eV": 21, "3 eV": 17, "5 eV": 12}, "colour_CIELAB": {"L*": 76, "a*": 0, "b*": 3, "C*": 3}, "sunlight_absorbed_by_an_opaque_piece_percent": 48, "daylight_through_a_10_nm_film_percent": 22, "width_of_hyperbolic_range_eV": 0.0, "absorption_of_a_small_sphere_in_water_um2_per_um3": {"400 to 700 nm": 12, "700 to 1350 nm": 4.5}, "mean_interband_ε2_from_800_to_2500_nm": 29}, "ground_state": {"method": "r²SCAN", "program": "dft", "energy_above_hull_meV_per_atom": 111, "magnetic_order": "none"}, "notes_on_the_results": {"notes": ["The free electrons' plasma energy is 2.80 eV (3.2 across c and 1.8 along c). The plasmon is given for light polarised across c, where the crystal conducts best. That polarisation's ε₁ first rises through zero at 0.41 eV, but with an ε₂ of 76 that is too damped to count as a plasmon. The lowest zero that is sharp, or has little loss, is the plasmon at 17.47 eV.", "Up to 8 eV, the mean ε₂ of the transitions between bands has a local peak of 48 at 0.5 eV. For light polarised across c, the ε₂ of the transitions between bands is already over 1 at 0.3 eV, the lowest energy that is looked at, so no onset is given. A clear window, in which it stays under 1 just above the plasmon, is looked for only where the plasmon lies under 5 eV.", "The absorption of a small sphere of it in water has no strong, clear peak between 0.5 and 5 eV, but rises to 44 μm² per μm³ by 5 eV. The sphere's plasmon needs ε₁ near −3.5 and a small ε₂.", "From 0.57 eV to 1.09 eV, ε₁ is negative for one polarisation and positive for another, and that is the widest of several such stretches. But to count as hyperbolic it has to be larger in size than ε₂ in both, and no such range is 0.05 eV wide. Within that stretch it comes nearest at 0.92 eV, where ε is −6.3 + 36i across c and 23 + 16i along c."]}, "run_times": {"this_property": ["r²SCAN single point with independent-particle optics (8 atoms, 432 k-points, 108 bands, k·p interpolation between the k-points): 2.8 min on 4 vCPUs (Intel Xeon)."]}}